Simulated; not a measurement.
{"formula": "C22H30N12NiO8", "space_group": "P-1", "property": "band gap", "method": {"name": "HSE06, without phonons or spin–orbit coupling", "program": "dft", "known_error": "In our tests on 44 magnetic insulators of 3d metals, HSE06 missed the measured gap, mostly an edge of absorption, by 0.7 eV on average, and was usually too wide."}, "notes": ["The least direct gap is taken within one spin.", "Excitations within a partly filled d shell can absorb light far below this gap.", "Coordinates of k are in the reciprocal axes of the conventional cell.", "The remaining notes are on the crystal's structure and ground state.", "r²SCAN+rVV10 can choose the wrong magnetic order, or give one to a crystal that really has none."], "caution": "The crystal's structure or ground state is in some doubt; see the notes after the results.", "values": {"band_gap_eV": 4.13, "gap_type": "indirect, but nearly direct", "valence_top_at": "zone-boundary point k = (0, 0, 0.5)", "conduction_bottom_at": "zone-boundary point k = (0, 0.5, −0.5)", "least_direct_gap_eV": 4.15, "least_direct_gap_at": "zone-boundary point k = (0, 0.5, −0.5)"}, "structure": {"cell": {"a": 8.365, "b": 8.449, "c": 11.211, "alpha": 83.13, "beta": 69.85, "gamma": 60.99}, "sites": [["Ni", "1a", 0, 0, 0], ["C", "2i", 0.1635, 0.6013, 0.9684], ["C", "2i", 0.1766, 0.7476, 0.4698], ["C", "2i", 0.1687, 0.3406, 0.6472], ["C", "2i", 0.233, 0.6806, 0.1266], ["C", "2i", 0.2518, 0.4198, 0.9933], ["C", "2i", 0.2833, 0.8282, 0.6216], ["C", "2i", 0.3286, 0.5015, 0.1551], ["C", "2i", 0.3356, 0.3686, 0.0884], ["C", "2i", 0.3931, 0.1974, 0.4337], ["C", "2i", 0.4179, 0.8508, 0.6529], ["C", "2i", 0.5055, 0.7012, 0.4175], ["O", "2i", 0.2086, 0.0571, 0.0151], ["O", "2i", 0.268, 0.1751, 0.4152], ["O", "2i", 0.3832, 0.961, 0.1923], ["O", "2i", 0.4512, 0.3643, 0.6886], ["N", "2i", 0.1199, 0.8837, 0.7205], ["N", "2i", 0.1515, 0.7301, 0.0351], ["N", "2i", 0.1585, 0.9374, 0.8113], ["N", "2i", 0.3244, 0.7566, 0.5051], ["N", "2i", 0.3334, 0.9204, 0.7744], ["N", "2i", 0.3591, 0.2779, 0.549], ["H", "2i", 0.0512, 0.7799, 0.5547], ["H", "2i", 0.0795, 0.3162, 0.6088], ["H", "2i", 0.0983, 0.6472, 0.8941], ["H", "2i", 0.1044, 0.4846, 0.6715], ["H", "2i", 0.1354, 0.8453, 0.3985], ["H", "2i", 0.1825, 0.2657, 0.7325], ["H", "2i", 0.2193, 0.7897, 0.178], ["H", "2i", 0.2323, 0.6118, 0.4307], ["H", "2i", 0.2653, 0.0184, 0.084], ["H", "2i", 0.2534, 0.3208, 0.9396], ["H", "2i", 0.3134, 0.0097, 0.934], ["H", "2i", 0.3379, 0.0404, 0.2665], ["H", "2i", 0.3979, 0.468, 0.2269], ["H", "2i", 0.4058, 0.2278, 0.11], ["H", "2i", 0.4491, 0.8385, 0.2182]], "relaxed_in": "r²SCAN+rVV10", "starting_structure": "a measured one from the Crystallography Open Database"}, "ground_state": {"method": "r²SCAN+rVV10", "program": "dft", "energy_above_hull_meV_per_atom": 186, "band_gap_eV": 2.57, "magnetic_order": "ferromagnetic", "kind_of_order_is_decided_in_this_method": false}, "notes_on_the_results": {"notes": ["Both edges belong to the majority spin.", "The remaining notes are on the crystal's structure and ground state.", "The magnetic order is undecided, since the lowest states are too close to rank with confidence. The spins lie 8.4 Å or more apart and hardly couple, so they would be paramagnetic at all but the lowest temperatures."]}, "run_times": {"this_property": ["HSE06 single point with band energies (73 atoms, 12 k-points, bands at 6 k-points, spin-polarised): 2.4 min on 32 vCPUs (Intel Xeon)."]}}